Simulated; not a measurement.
{"formula": "BaYAuSe3", "space_group": "Pnma", "property": "relaxed structure and formation energy", "method": {"name": "r²SCAN+rVV10", "program": "dft"}, "notes": ["A learned potential took the relaxation's first steps, and DFT finished it. No distortion of lower symmetry was looked for, except any that an order of spins or orbitals brings, so the crystal may be unstable against one.", "The values with spin–orbit coupling rest on a further run, with no atom moved. All the others leave it out.", "The hull is built from a list of measured and predicted phases of these elements, in the same method. Most of those were relaxed by a learned potential and then loosely by DFT, which in a few left the potential's cell as it was.", "In our tests the cohesive energies of 22 transition metals missed by 0.4 eV per atom on average, and a compound carries its elements' errors in proportion.", "A label such as Se1 counts that element's sites, in the structure's order.", "The formation energy is relative to bcc Ba, hcp Y (ferromagnetic in r²SCAN+rVV10, unlike the real metal; the moments lower that metal by about 40 meV per Y atom), fcc Au and trigonal Se."], "caution": "Some of these results are doubtful; see the notes after them.", "values": {"formation_energy_eV_per_atom": -1.739, "energy_above_hull_meV_per_atom": 30, "cohesive_energy_eV_per_atom": 4.82, "band_gap_eV": 0.98, "gap_is_direct": true, "least_direct_gap_eV": 0.98, "density_g_per_cm3": 6.77, "volume_Å3_per_atom": 26.99, "magnetic_order": "none", "formation_energy_with_spin_orbit_eV_per_atom": -1.734, "band_gap_with_spin_orbit_eV": 0.94, "least_direct_gap_with_spin_orbit_eV": 0.94, "dimensions_of_bonding": 3, "is_polar": false, "nearest_neighbours_Å": {"Au–Se": 2.64, "Y–Se": 2.83, "Ba–Se": 3.23}, "neighbours": {"Ba": "8 Se (7 at 3.23 to 3.63 and 1 at 4.18 Å), 3 Au (1 at 3.64 and 2 at 3.84 Å) and 2 Ba at 4.20 Å [1 more Se at 4.93 Å]", "Y": "6 Se at 2.83 to 2.90 Å and 2 Au at 3.32 Å [YSe₆ octahedron, angles 84 to 101°]", "Au": "4 Se (1 at 2.64, 2 at 2.71 and 1 at 2.89 Å), 2 Au at 2.94 Å and 2 Y at 3.32 Å [AuSe₄ tetrahedron, angles 99 to 117°]", "Se1": "3 Y (1 at 2.84 and 2 at 2.89 Å) and 2 Ba at 3.23 Å", "Se2": "1 Au at 2.64 Å, 2 Y at 2.90 Å and 3 Ba (2 at 3.32 and 1 at 3.63 Å)", "Se3": "3 Au (2 at 2.71 and 1 at 2.89 Å), 1 Y at 2.83 Å and 3 Ba (2 at 3.28 and 1 at 4.18 Å)"}, "lowest_mixture_of_other_formulas": [{"formula": "BaY2Se4", "space_group": "Pnma", "share_of_atoms": 0.583, "formation_energy_eV_per_atom": -2.323, "structure_is_from": "the Materials Project"}, {"formula": "AuSe", "space_group": "C2/m", "share_of_atoms": 0.167, "formation_energy_eV_per_atom": -0.088, "structure_is_from": "the Materials Project"}, {"formula": "BaSe", "space_group": "Fm-3m", "share_of_atoms": 0.167, "formation_energy_eV_per_atom": -2.395, "structure_is_from": "the Materials Project"}, {"formula": "Au", "share_of_atoms": 0.083}], "energy_above_that_mixture_meV_per_atom": 30}, "structure": {"cell": {"a": 14.2, "b": 4.202, "c": 10.855}, "sites": [["Ba", "4c", 0.2281, 0.25, 0.0449], ["Y", "4c", 0.0161, 0.25, 0.3307], ["Au", "4c", 0.4952, 0.25, 0.5948], ["Se", "4c", 0.1001, 0.25, 0.5685], ["Se", "4c", 0.3557, 0.25, 0.7554], ["Se", "4c", 0.3876, 0.25, 0.3688]], "relaxed_in": "r²SCAN+rVV10", "before_relaxation": {"source": "a calculated one from the Open Quantum Materials Database", "space_group": "Pnma", "cell": {"a": 14.317, "b": 4.225, "c": 10.939}, "sites": [["Ba", "4c", 0.2279, 0.25, 0.0451], ["Y", "4c", 0.016, 0.25, 0.3309], ["Au", "4c", 0.4944, 0.25, 0.5968], ["Se", "4c", 0.1002, 0.25, 0.5684], ["Se", "4c", 0.3552, 0.25, 0.7564], ["Se", "4c", 0.388, 0.25, 0.3686]]}}, "notes_on_the_results": {"notes": ["Through its 8 Se, Ba shares faces with 2 Ba and 1 Y, edges with 4 Ba, 3 Y and 3 Au, and corners with 6 Y and 6 Au. Through its 6 Se, Y shares a face with 1 Ba, edges with 3 Ba, 4 Y and 2 Au, and corners with 6 Ba and 1 Au. Through its 4 Se, Au shares edges with 3 Ba, 2 Y and 2 Au, and corners with 6 Ba, 1 Y and 2 Au (Au–Se–Au 102°).", "Another structure of this formula, one built by analogy with a form of BaGdAuSe₃, in space group Cmcm, lies 14 meV per atom below the crystal. That structure has a formation energy of −1.753 eV per atom and 26.4 Å³ per atom, and is listed with 12 atoms in its primitive cell. On its own mesh of k-points, that structure's gap is 1.5 eV in r²SCAN+rVV10.", "No moments survive from a start with parallel spins.", "The band gap is direct, at Γ.", "At its size, the gap in r²SCAN+rVV10 is typically 20 to 40% too narrow, by our tests, and can be under half the real one."], "on_the_method": {"known_error": "On compounds with a large volume per atom in our tests, it missed measured formation enthalpies by 0.06 eV per atom and volumes by 1.7% on average. Its competing phases and elements may have used any of our builds. Put on one zero, their energies agreed within 0.13 meV per atom in nine of ten, but about one magnetic run in fifty ended in another state."}}, "run_times": {"relaxation_and_ground_state": ["The learned potential PET-MAD, first guess at the structure, which DFT may not use (24 atoms): 8 s on 4 vCPUs (AMD EPYC).", "r²SCAN+rVV10 single point, 3 runs (24 atoms): from 8 s (72 k-points) to 23 s (96 k-points) on 16 vCPUs, summing to 46 s.", "r²SCAN+rVV10 single point (24 atoms, 20 k-points): 24 s on 4 vCPUs (Intel Xeon).", "r²SCAN+rVV10 relaxation (24 atoms, 36 k-points, 7 steps): 27 s on 16 vCPUs (Intel Xeon).", "r²SCAN+rVV10 single point with band energies, 2 runs (24 atoms, 40 k-points): 15 s (bands at 4 k-points) and 32 s (bands at 74 k-points) on 16 vCPUs (Intel Xeon).", "r²SCAN+rVV10+SOC single point with band energies (24 atoms, 20 k-points, bands at 10 k-points): 72 s on 16 vCPUs (Intel Xeon).", "Together these used 53 vCPU-minutes."]}}